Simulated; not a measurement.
{"formula": "Ag6RhF8", "space_group": "R-3m", "property": "electric field gradients and quadrupole couplings", "method": {"name": "r²SCAN", "program": "dft", "known_error": "In our tests on 74 crystals, 83 quadrupole couplings of various elements lay typically 10% from the measured ones, and within 25% four times in five, though small ones can be far off."}, "notes": ["The gradients are for atoms at rest. Vzz is the tensor's principal value of largest size. A site's number counts its element's sites in the structure's order."], "caution": "Some of these results are doubtful; see the notes after them.", "structure": {"cell": {"a": 6.937, "c": 15.284}, "sites": [["Ag", "18h", 0.1464, 0.8536, 0.4298], ["Rh", "3a", 0, 0, 0], ["F", "6c", 0, 0, 0.3158], ["F", "18h", 0.1276, 0.8724, 0.9199]], "relaxed_in": "r²SCAN", "starting_structure": "a calculated one from the Alexandria database"}, "values": {"sites": {"Ag": {"Vzz_1e21_V_per_m2": 3.84, "asymmetry": 0.16, "Vzz_axis": "along c"}, "Rh": {"Vzz_1e21_V_per_m2": 0.49, "asymmetry": 0.0}, "F1": {"Vzz_1e21_V_per_m2": 2.74, "asymmetry": 0.0}, "F2": {"Vzz_1e21_V_per_m2": 12.5, "asymmetry": 0.71}}}, "ground_state": {"method": "r²SCAN", "program": "dft", "energy_above_hull_meV_per_atom": 77, "magnetic_order": "none"}, "notes_on_the_results": {"notes": ["By Löwdin's projections, Ag's d orbitals hold 9.90 electrons, and dxy + dx²−y² − (dxz + dyz)/2 − dz² is 0.00, with z along the axis of Vzz. These counts move charge from anions to cations, so they compare only between sites with like neighbours, and to about 0.03 electron. A positive imbalance makes Vzz more positive, but uneven p orbitals, which aren't counted, often outweigh it.", "At Rh, F1 and F2, a coarser mesh of k-points may change the gradient by up to a quarter, or by 0.04 × 10²¹ V/m² where it is small.", "The remaining notes are on the crystal's structure and ground state.", "The ground state's Fermi level lies about 0.3 eV below a gap of about 1.4 eV, with 1 hole between them for every 15 atoms."]}, "run_times": {"this_property": ["r²SCAN single point with electric field gradients, 2 runs (15 atoms): 8 s (10×10×10 k-mesh) and 13 s (484 k-points) on 16 vCPUs.", "r²SCAN single point (15 atoms, 484 k-points): 16 s on 16 vCPUs (Intel Xeon).", "Together these used 9.9 vCPU-minutes."]}}